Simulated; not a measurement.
{"material": "amorphous As₃₇Se₆₃", "nominal_atomic_percent": {"As": 37.0, "Se": 63.0}, "how_its_cells_were_made": "A learned potential (a NEP) cooled 6 melts of about 100 atoms (starting temperature 1200 K) at 0.7 K/ps, under 0.3 GPa, and another, PET-MAD, annealed them. VASP, in r²SCAN+rVV10 without spin, then relaxed each glass's atoms and volume at 0 K. The melts were cooled under a load, which was chosen to bring six trial glasses near their measured densities. So fast a quench leaves more disorder than a real glass has, and the composition may really crystallise or unmix.", "cell": "Number 5 of 6. One cell's values scatter about the glass's.", "atoms_in_the_cell": {"As": 36, "Se": 62}, "structure": {"method": "A learned potential's quench, last relaxed in r²SCAN+rVV10 by our DFT code.", "cubic_cell_side_angstrom": 14.187, "positions_angstrom": {"As": [[0.45, 11.64, 6.82], [6.9, 1.19, 12.85], [7.39, 4.46, 8.45], [12.44, 4.92, 12.07], [6.65, 9.87, 8.8], [11.14, 7.12, 4.0], [4.03, 7.11, 8.29], [9.36, 3.74, 2.53], [1.64, 9.59, 13.42], [4.72, 8.54, 12.77], [9.43, 8.65, 6.7], [2.38, 5.76, 10.87], [8.79, 4.1, 11.66], [1.16, 3.17, 6.35], [1.17, 13.77, 9.09], [10.87, 11.06, 13.94], [7.83, 13.42, 10.48], [4.24, 12.56, 6.69], [3.35, 12.65, 12.44], [2.34, 14.08, 4.33], [12.95, 3.81, 8.55], [3.26, 2.55, 1.75], [0.19, 4.23, 1.14], [5.55, 13.39, 9.38], [10.46, 10.9, 9.01], [6.43, 4.92, 4.78], [7.3, 11.41, 5.59], [2.63, 5.46, 3.86], [4.97, 13.29, 1.2], [13.38, 1.73, 13.31], [7.47, 9.84, 0.3], [13.54, 11.8, 11.8], [12.64, 0.02, 2.42], [0.32, 9.21, 4.55], [8.56, 1.56, 7.53], [11.09, 13.78, 5.24]], "Se": [[11.32, 4.76, 3.59], [4.56, 8.47, 1.02], [12.82, 5.83, 9.86], [12.29, 3.07, 0.87], [3.56, 6.4, 12.89], [0.38, 7.47, 13.58], [13.82, 9.34, 6.87], [10.71, 10.77, 6.63], [4.28, 4.68, 2.29], [10.22, 5.67, 12.75], [9.67, 8.59, 9.11], [9.14, 10.84, 2.9], [7.54, 6.7, 3.57], [7.11, 8.09, 12.88], [8.7, 11.43, 13.09], [5.54, 12.14, 13.3], [6.32, 2.51, 7.45], [4.08, 4.94, 9.31], [9.57, 3.75, 7.63], [0.61, 13.84, 11.5], [6.39, 1.09, 1.01], [1.91, 11.43, 8.73], [13.63, 4.91, 6.49], [6.91, 6.19, 6.86], [12.47, 8.06, 0.21], [11.08, 6.95, 6.42], [1.02, 2.89, 8.78], [5.15, 11.14, 10.18], [3.98, 0.28, 10.86], [5.57, 2.99, 11.84], [2.13, 7.8, 9.65], [1.14, 3.18, 13.35], [5.61, 9.91, 6.54], [3.28, 11.85, 4.55], [8.58, 12.33, 8.44], [12.46, 12.29, 3.94], [7.97, 3.1, 4.35], [6.78, 10.93, 3.3], [6.26, 13.6, 5.78], [9.26, 8.83, 1.61], [3.88, 7.5, 4.21], [0.07, 11.27, 14.05], [9.2, 13.95, 3.7], [12.32, 1.47, 4.3], [11.37, 9.12, 12.58], [11.57, 12.95, 12.51], [13.57, 7.14, 3.69], [2.83, 0.43, 6.63], [13.19, 13.16, 8.11], [2.75, 9.97, 1.33], [5.88, 7.77, 9.71], [2.24, 8.29, 5.71], [2.85, 13.98, 0.18], [8.93, 2.34, 13.36], [1.12, 2.73, 2.86], [10.34, 14.13, 1.63], [4.25, 1.08, 3.44], [12.18, 2.61, 11.4], [3.21, 4.43, 5.98], [8.88, 1.3, 9.91], [6.69, 4.95, 12.5], [8.01, 5.49, 1.62]]}}, "density": {"method": "The volume that VASP's r²SCAN+rVV10 gave after the learned potential's quench.", "known_error": "It was about 4% under the measured density in 32 chalcogenide glasses and films.", "g_per_cm3": 4.42}, "thermal_conductivity": {"method": "Calculated by the harmonic theory of Allen and Feldman, in r²SCAN+rVV10 without spin, by our plane-wave PAW DFT code. That relaxed the cell's atoms again at its volume, to 0.003 eV/Å, and found its force constants by perturbation theory, at 300 eV and Γ. They were interpolated to 4×4×4 wavevectors, with the long-ranged forces of the Born charges. A mode's diffusivity sums its couplings to the others by the heat flux, and we gave that sum's delta function a Gaussian's standard deviation of 0.4 meV, which is four spacings of the lower half of the modes. The modes have Bose–Einstein statistics, and the structure is frozen at every temperature. Anharmonicity, the long free paths of sound waves, any electrons' heat and a film's interfaces are left out.", "known_error": "It usually reads low, and it failed its check on changes. For about 35 chalcogenide glasses and films at room temperature, it gave a median of about 0.75 of the measured value, and 0.6 to 1.15 for eight in ten. Most bulk selenides read about 0.7, as did Ge₂Sb₂Te₅, the best-measured film, while one laboratory's films and two Te-rich glasses mostly read high. It followed the changes among bulk Ge–Ga–Se glasses, but among like tellurides it did worse than assuming none. Other temperatures are unchecked, and many such glasses soften or crystallise below 600 K.", "at_300_k_w_per_m_k": 0.142, "along_x_y_and_z_at_300_k_w_per_m_k": [0.152, 0.135, 0.139], "by_temperature_w_per_m_k": {"100 K": 0.125, "150 K": 0.134, "200 K": 0.138, "250 K": 0.141, "300 K": 0.142, "400 K": 0.143, "500 K": 0.144, "600 K": 0.144}}, "dielectric_response": {"method": "Perturbation theory in r²SCAN+rVV10 by our DFT code, on one shifted k-point, with the ions' part from the harmonic modes at Γ. One soft mode can dominate that part in a cell.", "known_error": "These weren't checked against measurements, and defect levels in a quenched cell's gap can inflate them. In 99 chalcogenide cells the electronic constant was a median 6% above that of a method in VASP, and the static one 9%.", "electronic_dielectric_constant": 8.15, "static_dielectric_constant": 11.6, "mean_born_charges_e": {"As": 1.84, "Se": -1.07}}, "run_times": ["r²SCAN+rVV10 relaxation, perturbation theory with a field and Allen–Feldman sums in our DFT code (98 atoms): 974 s on 16 vCPUs (AMD EPYC)."]}